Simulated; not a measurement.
{"formula": "Hf3Fe8Zn", "space_group": "R3m", "property": "Bader charges", "method": {"name": "r²SCAN, with Bader's analysis of the density", "program": "our DFT code", "known_error": "In our tests on over 100 crystals, our DFT code's and VASP's mean charges of an element differed by 0.01 e in the median, and by about 0.3 e at most, in perchlorates, where our DFT code's match a calculation with all the electrons."}, "notes": ["Sites are numbered by element in the order of the structure's list, and are given only where an element's atoms differ by 0.05 e or more.", "A Bader charge is not an oxidation state: in a salt it's usually smaller, and in an alloy it also counts how the atoms share the space.", "Our own script averages the atoms' charges, and gives any maximum of the density on a bond between two like atoms of a non-metal or metalloid to those atoms.", "Electrons between the atoms, as in an electride, count as an atom's unless the density has a maximum there.", "The values leave out spin–orbit coupling.", "The remaining notes are on the crystal's structure and ground state.", "r²SCAN puts the magnetic metals Cr, Fe and Co too low in energy beside many of their compounds, so one that has been made can seem unstable, most of all where that element is among its competing phases.", "r²SCAN can give a metal moments that are too large, or that the real one lacks, and can choose the wrong order."], "structure": {"cell": {"a": 4.917, "c": 24.064}, "sites": [["Hf", "3a", 0, 0, 0], ["Hf", "3a", 0, 0, 0.1276], ["Hf", "3a", 0, 0, 0.5072], ["Fe", "3a", 0, 0, 0.3152], ["Fe", "3a", 0, 0, 0.815], ["Fe", "9b", 0.1661, 0.8339, 0.3983], ["Fe", "9b", 0.1674, 0.8326, 0.8989], ["Zn", "3a", 0, 0, 0.6297]], "relaxed_in": "r²SCAN", "starting_structure": "a calculated one from the Alexandria database"}, "values": {"mean_charges_e": {"Hf": 1.38, "Fe": -0.51, "Zn": -0.08}, "charges_of_unlike_sites_e": {"Hf1": 1.41, "Hf2": 1.34, "Hf3": 1.38, "Fe1": -0.39, "Fe2": -0.61, "Fe3": -0.53, "Fe4": -0.49}, "mean_basin_volumes_Å3": {"Hf": 14.1, "Fe": 13.9, "Zn": 14.4}}, "ground_state": {"method": "r²SCAN", "program": "our DFT code", "energy_above_hull_meV_per_atom": 42, "magnetic_order": "ferrimagnetic"}, "run_times": {"this_property": ["Our DFT code, r²SCAN single point with Bader charges (12 atoms, 512 k-points, spin-polarised): 79 s on 16 vCPUs (AMD EPYC)."]}}